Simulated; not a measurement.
{"formula": "SrZn2O3", "space_group": "Immm", "property": "quasiparticle band gap", "method": {"name": "G₀W₀ from r²SCAN with the DFT code's correction for the incomplete basis and the self-energy's off-diagonal terms, without phonons or spin–orbit coupling, but for the values that name the coupling", "program": "The DFT code, with the basis correction and the off-diagonal terms from", "known_error": "In our tests on 8 compounds of Zn, G₀W₀ from r²SCAN with the basis correction and the self-energy's diagonal alone missed 4 measured band gaps by 0.3 eV on average (by 11% in the median) and by 0.6 at worst, and was too wide in 3 and too narrow in 1. It lay from 0.13 eV below to 1.20 eV above the 4 measured optical gaps, which excitons can lower, and differed from them by 18% in the median. Spin–orbit coupling was included in those tests. This record also has the off-diagonal terms, which usually narrow the gaps of Zn's oxides. With them and with spin–orbit coupling, in 3 compounds of Zn, G₀W₀ from r²SCAN missed 3 measured band gaps by 0.2 eV on average (by 9% in the median) and by 0.3 at worst, and was too wide in 2 and too narrow in 1."}, "notes": ["For the gap with spin–orbit coupling, each band edge is moved as the coupling moves it in r²SCAN.", "Excitons absorb light below this gap: by some tens of meV in a covalent semiconductor, by up to several tenths of an eV in an oxide, and by 1 to 4 eV where molecular ions or separate groups, such as NO₂⁻ or VO₄³⁻, hold them.", "Coordinates of k are in the reciprocal axes of the conventional cell."], "structure": {"cell": {"a": 3.322, "b": 4.261, "c": 10.433}, "sites": [["Sr", "2a", 0, 0, 0], ["Zn", "4i", 0, 0, 0.3119], ["O", "2c", 0.5, 0.5, 0], ["O", "4j", 0.5, 0, 0.1986]], "relaxed_in": "r²SCAN", "starting_structure": "a calculated one from the Open Quantum Materials Database"}, "values": {"band_gap_eV": 3.64, "gap_type": "indirect", "valence_top_at": "zone-boundary point k = (0.5, 0.5, 0)", "conduction_bottom_at": "Γ", "least_direct_gap_eV": 4.25, "least_direct_gap_at": "Γ", "numerical_error_eV": 0.25, "quasiparticle_weight_at_valence_top": 0.77, "quasiparticle_weight_at_conduction_bottom": 0.83, "gap_between_the_same_states_in_r²SCAN_eV": 1.87, "gap_between_the_same_states_with_bare_exchange_eV": null, "band_gap_with_spin_orbit_eV": 3.64, "least_direct_gap_with_spin_orbit_eV": 4.24}, "ground_state": {"method": "r²SCAN", "program": "dft", "energy_above_hull_meV_per_atom": 33, "band_gap_eV": 1.87, "magnetic_order": "none"}, "notes_on_the_results": {"notes": ["On 135 k-points, with the screening and the empty bands cut off at 100 eV, G₀W₀'s gap is an unconverged 3.16 eV between the two states that form the edges with the basis correction, but before the bands mix. Extrapolating the mesh, from 72 and 135 points, changes that by 0.00 eV. The DFT code's own correction for the incomplete basis, taken from two further runs on that finer mesh, one without it and one with it and with the program's own choice of bands and screening cutoff, changes it by +0.60 eV. The self-energy's off-diagonal terms, which let the bands mix, are from one more run on that mesh, and change the gap by −0.11 eV. An edge lies between the mesh's points, where the correction is interpolated. The numerical error is about ±0.25 eV, mostly from the basis. The basis's share of that error isn't measured for this crystal, but is taken as 40% of the correction, and at least 0.25 eV. That of the mixing isn't estimated, and is left out.", "An edge lies at a k-point that only the coarser mesh has, so the gap with bare exchange isn't given.", "Where r²SCAN mixes Zn's filled 3d levels into the valence top, the off-diagonal terms can undo part of that and raise the top, though no second code has checked by how much.", "The weights Z, the gaps between the same states and any remark on the bands' order are for the states before they mix.", "The compact d levels of Zn converge very slowly with the basis in GW, so where they form a band edge, the gap rests on the DFT code's correction for that basis, and may be off by a few tenths of an eV. Its accuracy isn't established for Zn, where the error may be larger.", "Spin–orbit coupling changes r²SCAN's gap by under 0.02 eV.", "The quasiparticle equation is linearised, but for the off-diagonal terms' effect, which is the difference between its roots with and without them. The weights Z are from the runs without the basis correction.", "The DFT code gives the quasiparticle levels and their correction for the basis, and our own scripts extrapolate them in k-points and interpolate them onto a denser mesh of k-points."]}, "run_times": {"this_property": ["G₀W₀@r²SCAN quasiparticle energies with their ground state, 2 runs (6 atoms, 194 bands, 100 eV screening cutoff): 12 s (72 k-points) and 24 s (135 k-points) on 4 vCPUs (AMD EPYC).", "r²SCAN single point with band energies (6 atoms, 144 k-points, bands at 42 k-points): 7 s on 4 vCPUs (AMD EPYC 7R32).", "G₀W₀@r²SCAN quasiparticle energies without the basis correction, with their ground state (6 atoms, 135 k-points, 194 bands, 100 eV screening cutoff): 98 s on 4 vCPUs (Intel Xeon).", "G₀W₀@r²SCAN quasiparticle energies with the basis correction, with their ground state (6 atoms, 135 k-points, 135 bands, 100 eV screening cutoff): 2.0 min on 4 vCPUs (Intel Xeon).", "G₀W₀@r²SCAN quasiparticle energies with the basis correction and off-diagonal terms, with their ground state (6 atoms, 135 k-points, 135 bands, 100 eV screening cutoff): 81 s on 4 vCPUs (Intel Xeon).", "r²SCAN+SOC single point with band energies (6 atoms, 144 k-points, with a search for the band edges over many further k-points): 9 s on 16 vCPUs (AMD EPYC).", "Together these used 25 vCPU-minutes."]}}